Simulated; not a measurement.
{"formula": "Ca2SnS4", "space_group": "Pnma", "property": "surface energy and band edges", "of": {"face": "(1 0 0)", "termination": "Ca, with 2 S at 0.82 Å beneath it as cut"}, "method": {"name": "r²SCAN+rVV10 on a slab, with HSE06 for the band edges that are marked so", "program": "dft", "known_error": "In our tests on ten faces, ionisation energies were on average 0.4 eV off in HSE06 and 0.8 in r²SCAN, and up to 1.1 and 1.7 too low (MgO), and seven faces' affinities 0.3 and 0.4 eV off on average, and up to 0.9 and 1.2; the surface energy is untested."}, "notes": ["The band edges are the crystal's own, and leave out the face's states in the gap.", "The cut breaks 11.2 Ca–S (2.85 to 2.89 Å) bonds per nm², for the two new faces together.", "The slab is bare and stoichiometric. A learned potential (PET-OMat) chose its cut and starting positions, from which r²SCAN+rVV10 relaxed it, with its middle held. A reconstruction may have been missed.", "The values leave out spin–orbit coupling.", "The remaining notes are on the crystal's structure and ground state.", "The gap in r²SCAN+rVV10 is typically 20 to 30% too narrow, by our tests."], "caution": "Some of these results are doubtful; see the notes after them.", "values": {"surface_energy_J_per_m2": 0.66, "ionisation_energy_eV": 6.83, "electron_affinity_eV": 4.06, "ionisation_energy_hse06_eV": 7.21, "electron_affinity_hse06_eV": 3.77, "gap_at_face_eV": 2.25, "filled_surface_states_above_valence_top_eV": 0.52, "tensile_surface_stress_averaged_over_directions_N_per_m": -1.4, "outer_atoms_move_out_from_slab_middle_A": {"Ca": -1.3}}, "structure": {"cell": {"a": 13.862, "b": 8.155, "c": 6.542}, "sites": [["Ca", "4a", 0, 0, 0], ["Ca", "4c", 0.2284, 0.25, 0.4908], ["Sn", "4c", 0.4071, 0.25, 0.915], ["S", "4c", 0.0653, 0.25, 0.7393], ["S", "4c", 0.407, 0.25, 0.2766], ["S", "8d", 0.1695, 0.5212, 0.2485]], "relaxed_in": "r²SCAN+rVV10", "starting_structure": "a calculated one from the Materials Project", "slab": {"atoms": 56, "thickness_A": 27.7, "surface_cell": {"a": 6.54, "b": 8.15, "gamma": 90.0}}}, "ground_state": {"method": "r²SCAN+rVV10", "program": "dft", "energy_above_hull_meV_per_atom": 22, "magnetic_order": "none"}, "notes_on_the_results": {"notes": ["Relaxing moves Ca atoms by up to 1.5 Å, so the values are of a face that has rearranged, and may no longer end as it was cut."]}, "run_times": {"this_property": ["The learned potential PET-OMat, first guess at the structure, which DFT may not use (28 atoms): 11 s on 4 vCPUs (Intel Xeon).", "The learned potential PET-OMat, screening and relaxations of candidate slabs, 3 runs (at most 128 atoms): from 2.4 min (1 face) to 12 min (13 faces) on 16 vCPUs (AMD EPYC), summing to 18 min.", "r²SCAN+rVV10 relaxation in a fixed cell, 9 runs (cell with vacuum): from 24 s (28 atoms, 6 k-points, 5 steps) to 7.7 min (168 atoms, 4 k-points, 8 steps) on 16 vCPUs (AMD EPYC), summing to 28 min.", "r²SCAN+rVV10 single point, 15 runs: from 14 s (28 atoms, 32 k-points) to 4.2 min (168 atoms, 4 k-points, cell with vacuum) on 16 vCPUs (AMD EPYC), summing to 22 min.", "r²SCAN+rVV10 single point, 3 runs (28 atoms): from 27 s to 30 s (both of those: 24 k-points) on 4 vCPUs (AMD EPYC), summing to 85 s.", "r²SCAN+rVV10 single point with band energies, 4 runs (cell with vacuum): from 98 s (56 atoms, 12 k-points, bands at 16 k-points) to 11 min (168 atoms, 4 k-points, bands at 12 k-points) on 16 vCPUs (AMD EPYC), summing to 25 min.", "r²SCAN+rVV10 single point with band energies (28 atoms, 18 k-points, bands at 1 k-point): 25 s on 4 vCPUs (AMD EPYC).", "HSE06 single point with band energies (28 atoms, 18 k-points, bands at 1 k-point): 30 s on 32 vCPUs (AMD EPYC).", "HSE06 single point, 3 runs (cell with vacuum): from 4.8 min (28 atoms, 4 k-points) to 9.0 min (56 atoms, 2 k-points) on 16 vCPUs (AMD EPYC), summing to 22 min.", "HSE06 single point (112 atoms, 1 k-point, cell with vacuum): 2.2 h on 32 vCPUs (Intel Xeon).", "Together these used 103 vCPU-hours.", "These runs were for 5 cuts of its faces together."]}}